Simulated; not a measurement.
{"formula": "NaYIn2Br6", "space_group": "R3", "property": "spin–orbit splittings at the band edges", "method": {"name": "r²SCAN with spin–orbit coupling", "program": "dft", "known_error": "In our tests on 11 semiconductors with no atom heavier than tellurium, r²SCAN's split-off energies were typically 5% under the measured ones (in Carrier and Wei, arXiv:cond-mat/0403409), while its gaps are usually too narrow, and its spin splittings have had only one test against measurement (Sakano et al., arXiv:1205.3005)."}, "notes": ["The bands, and so the gap, were made self-consistent with spin–orbit coupling, with no atom moved.", "Coordinates of k are in the reciprocal axes of the conventional cell.", "The remaining notes are on the crystal's structure and ground state.", "The gap of a halide in r²SCAN+rVV10 is typically 25 to 35% too narrow, by our tests."], "structure": {"cell": {"a": 7.841, "c": 18.693}, "sites": [["Na", "3a", 0, 0, 0], ["Y", "3a", 0, 0, 0.4955], ["In", "3a", 0, 0, 0.2714], ["In", "3a", 0, 0, 0.7775], ["Br", "9b", -0.0003, 0.4178, 0.2401], ["Br", "9b", 0.0881, 0.7305, 0.071]], "relaxed_in": "r²SCAN+rVV10", "starting_structure": "a calculated one from the Alexandria database"}, "values": {"r²SCAN_gap_without_the_coupling_eV": 3.53, "r²SCAN_gap_with_the_coupling_eV": 3.5, "valence_top_at": "near k = (0.02, −0.01, 1.5)", "conduction_bottom_at": "near k = (0.02, −0.01, 1.5)", "valence_spin_splitting_meV": 0, "valence_spin_splitting_coefficient_α_eV_Å": 0.07, "conduction_spin_splitting_meV": 4, "conduction_spin_splitting_coefficient_α_eV_Å": 0.11}, "ground_state": {"method": "r²SCAN+rVV10", "program": "dft", "energy_above_hull_meV_per_atom": 32, "magnetic_order": "none"}, "notes_on_the_results": {"notes": ["Without the coupling, neither edge is a threefold level that lies clear of the other bands, so no split-off energy is given.", "Spins at the valence edge: the band's two branches lie within 1 meV of each other. Near the zone-boundary point k = (0, 0, 1.5) they part by 2αk, with a linear coefficient α of 0.07 eV Å along [0 0 1] and next to nothing across it. The spins keep mostly to one axis, along [0 0 1]. Their component along it makes up 98% of their squared length, with each direction of k weighted by its splitting squared. Rashba's pattern makes up 0% of the spins' squared length, with the same weights.", "Spins at the conduction edge: the band's two branches lie 3.7 meV apart. The edge lies 0.017 Å⁻¹ from the zone-boundary point k = (0, 0, 1.5), where time reversal makes them meet, and 1.1 meV lower than the band there. Near that point they part by 2αk, with a linear coefficient α of 0.11 eV Å across [0 0 1] and next to nothing along it. The spins mix Rashba's pattern with a radial one. Their component along any one axis makes up at most 50% of their squared length, with each direction of k weighted by its splitting squared. Rashba's pattern makes up 80% of the spins' squared length, with the same weights."]}, "run_times": {"this_property": ["r²SCAN single point, 2 runs (10 atoms): 11 s (3×3×3 k-mesh) and 35 s (5×5×5 k-mesh) on 4 vCPUs (Intel Xeon).", "r²SCAN single point with band energies, 2 runs (10 atoms, 3×3×3 k-mesh): 8 s (bands at 3 k-points) and 26 s (bands at 47 k-points) on 4 vCPUs (Intel Xeon).", "r²SCAN+SOC single point with band energies (10 atoms, 3×3×3 k-mesh, with a search for the band edges over many further k-points): 34 s on 16 vCPUs (Intel Xeon).", "Together these used 14 vCPU-minutes."]}}